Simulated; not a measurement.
{"formula": "Zr2PdPtSn2", "space_group": "Pm", "property": "effective masses", "method": {"name": "r²SCAN without spin–orbit coupling or phonons, as the bare bands' conductivity masses, averaged over each edge's carriers at 300 K", "program": "The DFT code and BoltzTraP2 26.3.1", "known_error": "In our tests against HSE06 with spin–orbit coupling, r²SCAN's mean masses were 8% off for the electrons of 12 semiconductors and 13% off for the holes of nine, which were mostly too light."}, "notes": ["A carrier's mass is the harmonic mean over directions.", "The distance to the next band is the least at one k-point, among the states within 0.1 eV of the edge.", "Spin–orbit coupling on its heavy atoms can change the masses markedly.", "Coordinates of k are in the reciprocal axes of the conventional cell.", "The remaining notes are on the crystal's structure and ground state.", "In an intermetallic compound, boride, carbide or silicide of a transition metal, the gap in r²SCAN can be too wide as well as too narrow."], "structure": {"cell": {"a": 7.8, "b": 4.503, "c": 14.933, "beta": 100.01}, "sites": [["Zr", "1a", 0, 0, 0], ["Zr", "1a", 0.2494, 0, 0.7497], ["Zr", "1a", 0.4988, 0, 0.499], ["Zr", "1a", 0.7494, 0, 0.2496], ["Zr", "1b", 0.2479, 0.5, 0.2491], ["Zr", "1b", 0.4974, 0.5, 0.9989], ["Zr", "1b", 0.7477, 0.5, 0.7491], ["Zr", "1b", 0.9981, 0.5, 0.499], ["Pd", "1a", 0.436, 0, 0.3114], ["Pd", "1a", 0.6859, 0, 0.0619], ["Pd", "1a", 0.936, 0, 0.8119], ["Pd", "1b", 0.9359, 0.5, 0.3116], ["Pt", "1a", 0.1863, 0, 0.562], ["Pt", "1b", 0.1865, 0.5, 0.0621], ["Pt", "1b", 0.4361, 0.5, 0.8116], ["Pt", "1b", 0.6858, 0.5, 0.5619], ["Sn", "1a", 0.1234, 0, 0.3732], ["Sn", "1a", 0.3762, 0, 0.1252], ["Sn", "1a", 0.6262, 0, 0.8753], ["Sn", "1a", 0.8741, 0, 0.6253], ["Sn", "1b", 0.1211, 0.5, 0.8738], ["Sn", "1b", 0.3731, 0.5, 0.624], ["Sn", "1b", 0.6229, 0.5, 0.3729], ["Sn", "1b", 0.8714, 0.5, 0.1246]], "relaxed_in": "r²SCAN", "starting_structure": "a calculated one from the Open Quantum Materials Database"}, "values": {"electron_mass_mₑ": 0.75, "electron_masses_by_direction_mₑ": {"at 18° from the normal to the bc plane": 0.57, "along b": 0.87, "at 18° from c": 0.92}, "electron_density_of_states_mass_mₑ": 0.78, "effective_density_of_conduction_states_at_300_K_per_cm3": 1.7e+19, "conduction_bottom_at": "zone-boundary point k = (0.5, 0.5, −0.5)", "distance_to_the_next_conduction_band_eV": 0.15, "hole_mass_mₑ": 0.82, "hole_masses_by_direction_mₑ": {"along b": 0.79, "at 2° from a": 0.8, "at 2° from the normal to the ab plane": 0.87}, "hole_density_of_states_mass_mₑ": 2.5, "effective_density_of_valence_states_at_300_K_per_cm3": 1e+20, "valence_top_at": "Γ", "distance_to_the_next_valence_band_eV": 0.0}, "ground_state": {"method": "r²SCAN", "program": "dft", "energy_above_hull_meV_per_atom": 1, "magnetic_order": "none"}, "notes_on_the_results": {"notes": ["Three bands meet at the valence top, to within 5 meV."]}, "run_times": {"this_property": ["r²SCAN single point with band energies, 6 runs (24 atoms, 60 k-points): from 33 s (bands at 39 k-points) to 3.4 min (bands at 320 k-points) on 16 vCPUs (AMD EPYC), summing to 15 min.", "BoltzTraP2, band interpolation and Boltzmann transport (24 atoms, 11 bands, 797 irreducible k-points): 25 s on 4 vCPUs (AMD EPYC).", "Together these used 4.0 vCPU-hours."]}}